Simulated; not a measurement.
{"material": "NiAl(110) on AlF₃(11−20) (rhombohedral trifluoride structure)", "family": "metal films on oxides and halides", "design": {"metal": "NiAl(110)", "substrate": "AlF3(11-20)"}, "interface": "NiAl(110) on AlF₃(11−20) (rhombohedral trifluoride structure)", "metal_structure": "caesium chloride", "model": "A clean film on a clean face, at 0 K. It is strained to a common cell with at least six of its atoms to a layer, and never to a smaller one or a multiple of that, even where the two lattices match, so it usually meets the face at many different sites. The work of adhesion is the work to part them, or twice the metal's surface energy if that is less. The contact angle follows from it by the Young–Dupré equation.", "method": "r²SCAN+rVV10 with PAW at 450 eV, in the DFT code. The learned potential PET-MAD searched for the face's reconstruction and the film's placing, and DFT relaxed the lowest that it found, with the ceramic's lower half held and the film's outer layers rigid. There is no dipole correction. Each material's crystal and surface energy, and an insulator's band edges, were calculated once beforehand, and aren't among this design's timed runs.", "check_against_measurements": {"summary": "The work of adhesion was compared with published wetting, mostly read at second hand (Harding 1970, Ogino 1973, Li 1992, Gladkikh 2015, and others). Nearly all is of liquid drops, whose works were divided by 0.78, the median ratio of the liquids' measured tensions to the calculated surface energies. On 46 pairs, changes were 0.73 J/m² off, against 0.84 for predicting none, but changes of substrate alone were no better than predicting none, and Fe, Co and Ni on silica came out about 1 J/m² too low. So the least change is supported only for a change of metal. A single contact angle, fitted to all pairs, does better, at 0.60. Pairs that reacted in the laboratory were left out, though some are allowed here, such as Ti on MgO. The angle was not scored, and the height and the barrier are unchecked. Three pairs that were found later, on Y₂O₃ and BaTiO₃, were missed by 0.4 to 0.6 J/m², and leave those figures nearly as they are. Only 16 of the listed crystals were compared, so the rest are unchecked, as are films of Sb, Bi and compounds.", "properties": {"work of adhesion": {"bar": "missed, with an error in a change of 0.73 J/m² where at most 0.45 was allowed, and 73% of signs right where 80% were needed", "least_change_taken_as_resolved": "0.8 J/m²"}}, "failed": {"a work of adhesion's change between two substrates": "an error in a change of 0.68 J/m², against a bar of 0.45 and 0.60 for predicting no change"}}, "warnings": ["The film is perfectly ordered, and none of its elements is let gather at a face. Its contact angle is only formal."], "work_of_adhesion_J_per_m2": 0.43, "work_to_part_J_per_m2": 0.43, "work_to_part_before_sides_relax_J_per_m2": 0.87, "work_to_part_by_PET_MAD_J_per_m2": 0.27, "given_back_as_sides_relax_J_per_m2": {"film": 0.1, "ceramic": 0.33}, "contact_angle_degrees": 141, "metal_surface_energy_J_per_m2": 2.0, "ceramic_surface_energy_mean_of_both_faces_J_per_m2": 1.27, "first_layer_above_highest_ceramic_atom_angstrom": 2.02, "first_layer_to_nearest_ceramic_atom": {"Al–F": {"least_angstrom": 1.92, "mean_angstrom": 2.34, "film_atoms": 3, "film_atoms_near_the_least": 2, "near_means_within_angstrom": 0.35}, "Al–Al": {"least_angstrom": 3.07, "mean_angstrom": 3.44, "film_atoms": 3, "film_atoms_near_the_least": 2, "near_means_within_angstrom": 0.35}, "Ni–F": {"least_angstrom": 2.78, "mean_angstrom": 2.95, "film_atoms": 3, "film_atoms_near_the_least": 3, "near_means_within_angstrom": 0.35}, "Ni–Al": {"least_angstrom": 3.48, "mean_angstrom": 3.52, "film_atoms": 3, "film_atoms_near_the_least": 3, "near_means_within_angstrom": 0.35}}, "in_the_top_angstrom_of_a_cell_of_the_bare_face": "3 F", "area_angstrom2": 34.6, "film_principal_strains": [0.0305, -0.0298], "angle_as_laid_between_film_shortest_in_plane_bond_and_face_shortest_repeat_degrees": 0.0, "k_mesh": [5, 4, 1], "electron_barrier_with_HSE06_edges_eV": 2.5, "ceramic_HSE06_gap_on_its_mesh_eV": 10.71, "barrier_range_over_the_middle_atoms_eV": 0.33, "barrier_definition": "The bulk's HSE06 conduction edge, lined up on the electrostatic potential at the slab's middle atoms, less the slab's r²SCAN+rVV10 Fermi level. The range is the span of those atoms' line-ups. That span is between single sites of a thin, relaxed slab, and isn't the mean's error. In 173 test designs the innermost atoms alone moved the mean by at most about 0.25 eV.", "bulk_HSE06_and_r2SCAN_edges_seconds_on_16_CPUs": 45, "crystals": ["AlF₃ is indexed in R-3c, with a = 4.802 Å, c = 12.491 Å, as DFT relaxed it. It started from the Crystallography Open Database's entry 1000467, which PET-MAD relaxed first.", "NiAl is indexed in Pm-3m, with a = 2.857 Å, as DFT relaxed it. It started from the Crystallography Open Database's entry 9008802, which PET-MAD relaxed first."], "structure_relaxed_by_PET_MAD": {"cell_angstrom": [[0.284, 4.994, 0.0], [-6.934, 0.0, 0.0], [0.0, 0.0, 29.089]], "elements": ["F", "F", "F", "Al", "Al", "F", "F", "F", "F", "F", "F", "Al", "Al", "F", "F", "F", "F", "F", "F", "Al", "Al", "F", "F", "F", "F", "F", "F", "Al", "Al", "F", "F", "F", "Al", "Al", "Al", "Ni", "Ni", "Ni", "Al", "Al", "Al", "Ni", "Ni", "Ni", "Al", "Al", "Al", "Ni", "Ni", "Ni", "Al", "Al", "Al", "Ni", "Ni", "Ni"], "positions_angstrom": [[-3.936, 0.872, 5.5], [-6.182, 4.122, 5.5], [-1.734, 0.0, 6.392], [-6.637, 4.937, 6.85], [-3.481, 0.057, 6.85], [-4.917, 4.994, 7.476], [-0.208, 1.531, 7.646], [-2.976, 3.464, 7.646], [-0.15, 3.963, 8.249], [-3.035, 1.031, 8.248], [-5.059, 2.497, 8.707], [-3.332, 2.525, 9.167], [-6.786, 2.47, 9.167], [-1.592, 2.497, 9.636], [-6.526, 0.996, 10.129], [-3.591, 3.998, 10.129], [-3.716, 1.547, 10.679], [-6.406, 3.447, 10.678], [-1.45, 4.999, 11.136], [-6.639, 4.974, 11.543], [-3.479, 0.021, 11.543], [-5.201, -0.002, 12.063], [-0.291, 1.48, 12.515], [-2.884, 3.517, 12.516], [-0.073, 4.078, 13.142], [-3.116, 0.92, 13.139], [-5.057, 2.503, 13.335], [-3.315, 2.51, 13.871], [-6.797, 2.488, 13.869], [-1.59, 2.49, 14.398], [-3.796, 3.336, 15.275], [-6.31, 1.673, 15.278], [-1.452, 5.0, 17.505], [0.944, 6.634, 17.355], [-3.565, 8.361, 17.355], [-1.311, 7.496, 17.708], [0.799, 4.14, 17.687], [-3.704, 5.858, 17.687], [-2.514, 6.664, 19.58], [-0.111, 8.328, 19.581], [-4.921, 4.999, 19.558], [-0.239, 5.838, 19.582], [-4.779, 7.496, 19.55], [-2.668, 4.161, 19.582], [-1.453, 4.999, 21.568], [0.952, 6.664, 21.568], [-3.575, 8.329, 21.568], [-1.312, 7.496, 21.568], [0.811, 4.167, 21.568], [-3.717, 5.832, 21.568], [-2.514, 6.664, 23.589], [-0.109, 8.329, 23.589], [-4.92, 4.999, 23.589], [-0.25, 5.832, 23.589], [-4.778, 7.496, 23.589], [-2.656, 4.167, 23.589]]}, "structure_relaxed_by_DFT": {"cell_angstrom": [[0.284, 4.994, 0.0], [-6.934, 0.0, 0.0], [0.0, 0.0, 29.089]], "elements": ["F", "F", "F", "Al", "Al", "F", "F", "F", "F", "F", "F", "Al", "Al", "F", "F", "F", "F", "F", "F", "Al", "Al", "F", "F", "F", "F", "F", "F", "Al", "Al", "F", "F", "F", "Al", "Al", "Al", "Ni", "Ni", "Ni", "Al", "Al", "Al", "Ni", "Ni", "Ni", "Al", "Al", "Al", "Ni", "Ni", "Ni", "Al", "Al", "Al", "Ni", "Ni", "Ni"], "positions_angstrom": [[-3.936, 0.872, 5.5], [-6.182, 4.122, 5.5], [-1.734, 0.0, 6.392], [-6.637, 4.937, 6.85], [-3.481, 0.057, 6.85], [-4.917, 4.994, 7.476], [-0.208, 1.531, 7.646], [-2.976, 3.464, 7.646], [-0.15, 3.963, 8.249], [-3.035, 1.031, 8.248], [-5.059, 2.497, 8.707], [-3.332, 2.525, 9.167], [-6.786, 2.47, 9.167], [-1.592, 2.497, 9.636], [-6.526, 0.996, 10.129], [-3.591, 3.998, 10.129], [-3.711, 1.508, 10.632], [-6.407, 3.487, 10.632], [-1.448, 4.998, 11.128], [-6.643, 4.996, 11.587], [-3.47, -0.002, 11.584], [-5.197, -0.003, 12.042], [-0.241, 1.53, 12.492], [-2.924, 3.464, 12.486], [-0.072, 4.053, 13.09], [-3.11, 0.94, 13.089], [-5.051, 2.506, 13.464], [-3.318, 2.487, 13.944], [-6.784, 2.51, 13.955], [-1.586, 2.487, 14.337], [-3.66, 3.869, 14.941], [-6.421, 1.121, 14.934], [-1.422, 4.992, 16.92], [1.01, 6.524, 16.805], [-3.566, 8.452, 16.808], [-1.277, 7.49, 17.112], [0.705, 3.95, 17.07], [-3.549, 6.032, 17.074], [-2.466, 6.686, 19.002], [-0.089, 8.295, 19.002], [-4.888, 4.992, 18.866], [-0.204, 5.802, 18.95], [-4.746, 7.49, 18.965], [-2.636, 4.185, 18.954], [-1.42, 4.993, 20.944], [0.986, 6.658, 20.944], [-3.542, 8.323, 20.944], [-1.278, 7.49, 20.944], [0.844, 4.161, 20.944], [-3.684, 5.826, 20.944], [-2.481, 6.658, 22.965], [-0.075, 8.323, 22.965], [-4.886, 4.993, 22.965], [-0.217, 5.826, 22.965], [-4.745, 7.49, 22.965], [-2.623, 4.161, 22.965]]}, "run_times": ["search of a film's placings with PET-MAD (56 atoms): 64 s on 16 vCPUs (AMD EPYC).", "r²SCAN+rVV10 relaxation of a slab, 5 runs (24 to 56 atoms): 36 to 400 s each on 16 vCPUs (AMD EPYC, Intel Xeon).", "r²SCAN+rVV10 levels of a slab (56 atoms): 25 s on 16 vCPUs (AMD EPYC)."]}